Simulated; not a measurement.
{"formula": "SrPtTeO6", "space_group": "P312", "property": "band gap under pressure", "method": {"name": "r²SCAN, from cells of slightly less and more volume with the shape and atoms relaxed, at 0 K", "program": "dft", "known_error": "In our tests of r²SCAN on nine mostly stiff crystals without moments, the gap's dE/d ln V was on average 1.0 eV from the measured one and its dE/dP 7 meV per GPa, though a soft crystal's error per GPa can be many times that."}, "notes": ["The slopes leave out spin–orbit coupling, which can change them.", "The remaining notes are on the crystal's structure and ground state.", "In our tests on compounds of Rh, Ir, Pd, Pt or Au with oxygen or a halogen, the gap in r²SCAN was typically 30 to 50% narrower than HSE06's, which may itself be too wide."], "structure": {"cell": {"a": 5.232, "c": 5.404}, "sites": [["Sr", "1a", 0, 0, 0], ["Pt", "1d", "1/3", "2/3", 0.5], ["Te", "1f", "2/3", "1/3", 0.5], ["O", "6l", 0.3734, 0.01, 0.6998]], "relaxed_in": "r²SCAN", "starting_structure": "a calculated one, made by putting other elements into a structure from the Materials Project or the Crystallography Open Database and relaxing it with the learned potential PET-OMat"}, "values": {"gap_slope_with_pressure_meV_per_GPa": 20.2, "gap_slope_with_log_volume_eV": -1.98, "least_direct_gap_slope_with_log_volume_eV": -2.6, "hydrostatic_bulk_modulus_GPa": 98.1}, "ground_state": {"method": "r²SCAN", "program": "dft", "energy_above_hull_meV_per_atom": 0, "band_gap_eV": 2.72, "band_gap_with_spin_orbit_eV": 2.62, "magnetic_order": "none"}, "notes_on_the_results": {"notes": ["With 2% less and more volume (steps of 0.02 in ln V), and the shape and atoms relaxed, the pressure changes by +2.05 and −1.87 GPa, which is a bulk modulus of 98.1 GPa. Each 1% of volume changes a by 0.16% and c by 0.68%.", "The r²SCAN gap changes by +39 meV when squeezed and by −40 meV when stretched, so dE/d ln V is −1.98 eV and dE/dP is 20.2 meV per GPa.", "The least direct gap changes by +52 meV when squeezed and by −52 meV when stretched, so its dE/d ln V is −2.60 eV and its dE/dP is 26.5 meV per GPa."]}, "run_times": {"this_property": ["r²SCAN relaxation in a fixed cell, 5 runs (9 atoms, 7×7×7 k-mesh): from 9 s (1 step) to 14 s (4 steps) on 16 vCPUs (AMD EPYC), summing to 54 s.", "r²SCAN single point with band energies, 3 runs (9 atoms, 81 k-points, bands at 42 k-points): 9 to 12 s each on 4 vCPUs (AMD EPYC), summing to 31 s.", "Together these used 16 vCPU-minutes."]}}